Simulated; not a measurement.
{"formula": "Ti3Fe2Ru", "space_group": "P4/mmm", "property": "Mössbauer parameters", "of": {"nucleus": "99Ru"}, "method": {"name": "r²SCAN", "program": "dft", "known_error": "In our tests its isomer shifts missed 11 measured ones by 0.06 mm/s on average, of a range of 1.9."}, "notes": ["The parameters are for atoms at rest. Velocities are for the γ ray of 89.4 keV. The coupling is eQVzz, for the excited level's tabulated quadrupole moment Q of +231 mb (Stone, IAEA, INDC(NDS)-0833, 2021).", "The hyperfine field rests on the calculated magnetic order, leaves out its orbital and dipolar parts, which can be as large, and isn't given as a value. In our tests on two oxides, with parallel spins, it was 0.9 and 2.9 times the measured one.", "The isomer shift is against Ru metal, from the density at the nucleus by a straight line that is fitted to the measured shifts of 11 sites. Four of those are complex ions, which we calculated in salts of our own choice. We haven't compared this nucleus's calculated couplings with measured ones.", "The gradients are those of the magnetic state, whose order, uneven filling of the orbitals or slight distortion can give a site a gradient or an asymmetry that the structure's symmetry forbids.", "The remaining notes are on the crystal's structure and ground state.", "r²SCAN puts the magnetic metals Cr, Fe and Co too low in energy beside many of their compounds, so one that has been made can seem unstable, most of all where that element is among its competing phases.", "r²SCAN can give a metal moments that are too large, or that the real one lacks, and can choose the wrong order."], "caution": "The crystal's structure or ground state is in some doubt; see the notes after the results.", "structure": {"cell": {"a": 3.005, "c": 8.941}, "sites": [["Ti", "1a", 0, 0, 0], ["Ti", "2g", 0, 0, 0.3263], ["Fe", "2h", 0.5, 0.5, 0.164], ["Ru", "1d", 0.5, 0.5, 0.5]], "relaxed_in": "r²SCAN", "starting_structure": "a calculated one from the Alexandria database"}, "values": {"sites": {"Ru": {"isomer_shift_mm_per_s": 0.09, "quadrupole_coupling_mm_per_s": 0.2, "Vzz_1e21_V_per_m2": 2.54, "asymmetry": 0, "Vzz_axis": "along c", "contact_hyperfine_field_T": null}}}, "ground_state": {"method": "r²SCAN", "program": "dft", "energy_above_hull_meV_per_atom": 15, "magnetic_order": "antiferromagnetic", "kind_of_order_is_decided_in_this_method": false}, "notes_on_the_results": {"notes": ["At Ru the calculation gives a contact hyperfine field of zero.", "By Löwdin's projections, Ru's d orbitals hold 7.46 electrons, and dxy + dx²−y² − (dxz + dyz)/2 − dz² is +0.02, with z along the axis of Vzz. These counts move charge from anions to cations, so they compare only between sites with like neighbours, and to about 0.03 electron. A positive imbalance makes Vzz more positive, but uneven p orbitals, which aren't counted, often outweigh it.", "The remaining notes are on the crystal's structure and ground state.", "The magnetic order is undecided, since the lowest states are too close to rank with confidence."]}, "run_times": {"this_property": ["r²SCAN single point with electric field gradients, 6 runs (12 atoms, spin-polarised): from 35 s (512 k-points) to 64 s (1,156 k-points) on 16 vCPUs (AMD EPYC), summing to 4.8 min.", "r²SCAN single point, 2 runs (12 atoms, 512 k-points, spin-polarised): 45 to 50 s each on 16 vCPUs.", "Together these used 1.7 vCPU-hours."]}}